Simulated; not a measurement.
{"material": "amorphous SiO₂/largely crystalline HfO₂ with an oxide layer of 75% Ti and 25% Mg", "family": "dipole layers between amorphous silica and largely crystalline hafnia", "design": {"dopant": "Mg", "codopant": "Ti", "share": 75}, "added_cations_1e14_per_cm2": {"Mg": 1.81, "Ti": 5.44}, "method": "Learned potentials made this structure. NEP89 quenched the two films, and PET-MAD relaxed them, and then, with every mass set to 25 u, melted the middle of the stack at 5000 K, held it at 3200 K for 4.5 ps, cooled it to 1400 K in 9 ps and then to 100 K, and relaxed it. r²SCAN at 500 eV (PAW, Γ point, dipole correction) then relaxed it for up to 12 steps, towards 0.12 eV/Å. Atoms tagged 0 stayed where the potentials put them, and those tagged 2 moved as one body. The undoped stacks' and crystalline oxides' values were calculated beforehand in the DFT code, with the same PAW files. A threshold shift is the vacuum step of a blank, which is the same stack with a layer of HfO₂, less this stack's.", "check_against_measurements": "This method missed its check: for six elements, differences between mean shifts were 0.32 V off, where 0.25 was allowed and predicting no change gives 0.44. That supports a large change's direction, and not its size. The other quantities are unchecked. Measured with Ti alone, in other stacks: about +0.25 V for 1 nm of its oxide (Maeng et al., Applied Physics Letters 96, 082905, 2010).", "limits": "There is no silicon channel, gate metal or fixed charge, and the layer was put at the interface by hand. The potentials have no explicit long-range electrostatics. PET-MAD's energies favour large dipoles more than r²SCAN's do, so it probably exaggerates differences between layers. The slab's free faces can set its gap. The melt's height is fixed by an assumed volume for each oxide, which the added thickness mostly repeats.", "note": "This is one small glass. Its step scatters from glass to glass by 0.6 to 1.2 V, depending on the layer, so only the mean of many is a prediction. A state's shares are as the DFT code divides it among the atoms, and another division would give other shares.", "zero_of_the_shifts": "The blank only adds HfO₂ to HfO₂, which should shift nothing, yet its vacuum step lies 0.26 ± 0.05 V from that of the stack with no layer, for an unknown cause. So the zero of these shifts is unsure by about that much, and those from the blank were mostly more negative than the measured ones. This layer's mean shift is negative from the blank and positive from the stack with no layer, so the calculation doesn't show which way it moves a threshold.", "threshold_shift_of_all_cells_V": {"mean": -0.209, "standard_error": 0.064, "cells": 125, "mean_from_the_stack_with_no_layer": 0.057}, "r2SCAN": {"vacuum_step_hafnia_less_silica_eV": -1.923, "slab_gap_eV": 2.864, "highest_filled_state_shares": {"O": 0.94, "Si": 0.04, "Hf": 0.0, "Ti": 0.01, "Mg": 0.01}, "lowest_empty_state_shares": {"O": 0.21, "Si": 0.0, "Hf": 0.05, "Ti": 0.73, "Mg": 0.0}, "threshold_shift_V": 1.376, "largest_force_left_eV_per_angstrom": 0.083, "dopants": {"Mg": {"effective_coordination_number": 3.71, "oxygen_bond_angstrom": 1.99, "share_of_its_oxygens_on_Si": 0.62, "share_of_its_oxygens_on_Hf": 0.38}, "Ti": {"effective_coordination_number": 4.66, "oxygen_bond_angstrom": 1.886, "share_of_its_oxygens_on_Si": 0.38, "share_of_its_oxygens_on_Hf": 0.58}}, "Si_O_Si_bridges": 39, "oxygens_on_one_Si": 18, "O_O_bonds": 0}, "structure_from_the_learned_potentials": {"cell_angstrom": [10.5, 10.5, 29.0], "elements": "O O Si Si O O O O O Si O O O Si Si Si O O Si O Si O O Si O Si O Si O O O O O O O Si Si O Si O Si Si Si O O O Si Si O Si O O O O Si O O Si O O O O O O Si O O O O O Si O Hf O O O O Hf Hf Hf O O O O O Hf O Hf O Hf O O O O Hf Hf O O Hf O O O Hf Hf Hf O O O O Hf O O Hf O O Hf Hf O O O O O O O O Hf O Hf O O O O Hf O O O Hf Hf O Hf O O Hf O Ti O Mg O Ti O Ti O Ti O Ti Mg O O O O O Ti O O O O", "tags": "0101110001010011111010110011101101100000001000010100000110111011010100112212122211112121211122221212111212221122211211221221111211121221222112121111111111111111111111", "positions_angstrom": [[4.548, 9.423, 6.48], [9.841, 3.387, 9.589], [1.286, 8.733, 9.089], [0.256, 2.098, 10.053], [2.843, 2.726, 13.319], [3.668, 1.355, 11.085], [8.358, 1.677, 8.65], [8.595, 7.397, 7.943], [8.01, 4.345, 7.755], [5.058, 6.904, 10.274], [7.079, 8.586, 5.99], [0.935, 10.301, 14.99], [4.397, 6.359, 8.867], [4.321, 5.8, 7.37], [4.812, 1.049, 15.388], [2.46, 1.791, 12.088], [9.089, 8.885, 10.302], [7.019, 6.826, 16.298], [7.809, 6.024, 11.582], [0.946, 1.65, 8.632], [9.358, 7.482, 9.39], [2.76, 8.645, 8.401], [5.916, 1.351, 9.858], [5.403, 4.202, 11.711], [8.089, 6.135, 5.764], [7.242, 4.876, 6.41], [2.531, 8.514, 13.565], [4.478, 2.125, 9.938], [3.988, 2.306, 16.124], [6.336, 0.711, 5.508], [7.03, 0.352, 12.372], [3.896, 6.982, 11.404], [6.229, 2.314, 7.547], [6.207, 5.565, 10.998], [9.942, 0.871, 10.769], [0.662, 1.818, 7.021], [0.393, 9.435, 6.414], [3.767, 2.085, 8.482], [6.037, 2.273, 5.95], [2.039, 2.406, 6.445], [8.977, 3.139, 8.219], [6.831, 1.205, 8.548], [2.279, 10.053, 14.073], [0.237, 0.528, 6.115], [6.647, 10.227, 7.927], [4.456, 2.57, 5.809], [3.451, 2.866, 7.064], [10.208, 9.826, 11.182], [1.895, 8.942, 5.972], [6.844, 1.754, 13.079], [9.952, 2.892, 6.936], [6.951, 3.549, 5.438], [3.434, 4.455, 7.346], [9.718, 8.455, 5.821], [8.378, 7.651, 6.356], [4.586, 3.688, 10.398], [1.363, 2.535, 11.136], [3.227, 8.516, 6.827], [9.95, 9.46, 12.724], [7.505, 7.365, 12.445], [1.958, 0.397, 12.719], [3.613, 6.975, 6.5], [8.504, 4.86, 12.408], [6.031, 8.129, 10.205], [6.135, 9.835, 6.429], [8.685, 6.316, 10.264], [0.512, 7.299, 9.265], [6.339, 5.072, 17.811], [0.296, 9.447, 8.027], [5.799, 5.492, 6.804], [6.516, 5.23, 16.041], [1.173, 9.448, 10.526], [1.485, 0.104, 22.032], [5.32, 8.858, 21.553], [9.134, 7.205, 19.745], [0.116, 0.107, 23.505], [9.171, 0.217, 19.142], [9.322, 1.853, 23.132], [1.484, 7.104, 22.031], [9.322, 8.852, 23.135], [6.931, 1.803, 18.116], [6.52, 8.774, 17.963], [3.649, 1.266, 18.672], [3.556, 9.177, 18.482], [5.365, 7.106, 23.511], [5.254, 8.683, 19.433], [8.176, 0.103, 23.561], [5.266, 5.286, 19.44], [2.596, 1.854, 21.748], [10.293, 5.541, 19.384], [9.295, 3.656, 19.691], [4.141, 3.704, 18.974], [0.117, 7.106, 23.506], [8.176, 3.604, 23.559], [4.069, 8.852, 23.136], [6.733, 7.104, 22.037], [7.069, 5.486, 14.366], [0.069, 5.359, 21.548], [10.37, 1.99, 19.263], [7.844, 1.854, 21.749], [8.797, 5.546, 17.985], [5.916, 0.275, 16.268], [3.601, 4.015, 14.622], [1.484, 3.604, 22.032], [2.346, 7.392, 18.122], [8.176, 7.103, 23.562], [5.365, 0.105, 23.51], [7.845, 5.355, 21.748], [0.897, 5.905, 17.726], [5.417, 1.905, 19.427], [7.847, 8.853, 21.749], [5.365, 3.605, 23.511], [4.068, 5.353, 23.137], [2.46, 5.709, 14.064], [9.515, 2.431, 17.464], [4.069, 1.852, 23.138], [7.618, 10.44, 17.325], [6.525, 7.034, 19.842], [0.07, 8.858, 21.549], [5.318, 5.358, 21.554], [1.084, 9.051, 17.967], [0.116, 3.605, 23.504], [2.924, 3.604, 23.559], [5.564, 1.801, 14.148], [8.186, 2.378, 13.827], [7.96, 3.616, 18.07], [4.969, 4.931, 15.72], [6.734, 0.103, 22.038], [4.038, 6.817, 19.129], [1.394, 3.422, 19.427], [9.027, 0.05, 15.946], [2.924, 0.103, 23.56], [1.041, 5.96, 15.589], [0.069, 1.858, 21.547], [2.598, 8.854, 21.745], [6.067, 0.044, 19.924], [9.321, 5.353, 23.134], [6.733, 3.604, 22.037], [5.318, 1.859, 21.553], [2.704, 3.014, 17.738], [1.246, 0.189, 19.928], [2.923, 7.103, 23.559], [10.132, 8.945, 19.391], [2.597, 5.354, 21.747], [7.824, 7.202, 18.125], [1.212, 7.138, 19.932], [10.478, 1.288, 16.065], [8.907, 8.565, 17.705], [8.508, 4.174, 14.179], [1.344, 1.413, 17.542], [9.737, 9.179, 14.604], [3.614, 0.054, 14.869], [2.258, 0.008, 18.439], [7.903, 8.803, 14.587], [3.568, 7.05, 13.236], [7.125, 9.157, 11.461], [10.39, 7.596, 15.068], [2.559, 7.158, 16.252], [7.595, 3.95, 16.058], [6.407, 3.012, 12.079], [5.108, 7.626, 13.988], [6.88, 7.386, 14.326], [6.558, 3.612, 19.934], [10.09, 4.622, 14.861], [2.157, 4.132, 16.174], [4.595, 4.82, 12.938]]}, "structure_after_r2SCAN": {"cell_angstrom": [10.5, 10.5, 29.0], "elements": "O O Si Si O O O O O Si O O O Si Si Si O O Si O Si O O Si O Si O Si O O O O O O O Si Si O Si O Si Si Si O O O Si Si O Si O O O O Si O O Si O O O O O O Si O O O O O Si O Hf O O O O Hf Hf Hf O O O O O Hf O Hf O Hf O O O O Hf Hf O O Hf O O O Hf Hf Hf O O O O Hf O O Hf O O Hf Hf O O O O O O O O Hf O Hf O O O O Hf O O O Hf Hf O Hf O O Hf O Ti O Mg O Ti O Ti O Ti O Ti Mg O O O O O Ti O O O O", "tags": "0101110001010011111010110011101101100000001000010100000110111011010100112212122211112121211122221212111212221122211211221221111211121221222112121111111111111111111111", "positions_angstrom": [[4.548, 9.423, 6.48], [9.836, 3.395, 9.587], [1.286, 8.733, 9.089], [0.246, 2.106, 10.04], [2.874, 2.63, 13.253], [3.655, 1.295, 11.034], [8.358, 1.677, 8.65], [8.595, 7.397, 7.943], [8.01, 4.345, 7.755], [5.094, 6.883, 10.245], [7.079, 8.586, 5.99], [0.964, 10.178, 14.911], [4.397, 6.359, 8.867], [4.321, 5.8, 7.37], [4.831, 0.974, 15.212], [2.446, 1.731, 12.021], [9.086, 8.888, 10.265], [7.086, 6.7, 16.14], [7.849, 5.986, 11.511], [0.946, 1.65, 8.632], [9.37, 7.484, 9.366], [2.76, 8.645, 8.401], [5.917, 1.332, 9.853], [5.467, 4.164, 11.641], [8.089, 6.135, 5.764], [7.242, 4.876, 6.41], [2.515, 8.447, 13.42], [4.481, 2.091, 9.919], [4.027, 2.224, 15.966], [6.336, 0.711, 5.508], [7.087, 0.294, 12.254], [3.935, 6.946, 11.368], [6.229, 2.314, 7.547], [6.248, 5.537, 10.943], [9.93, 0.881, 10.754], [0.662, 1.818, 7.021], [0.393, 9.435, 6.414], [3.767, 2.085, 8.482], [6.037, 2.273, 5.95], [2.039, 2.406, 6.445], [8.977, 3.139, 8.219], [6.831, 1.205, 8.548], [2.278, 9.97, 13.954], [0.237, 0.528, 6.115], [6.647, 10.227, 7.927], [4.456, 2.57, 5.809], [3.451, 2.866, 7.064], [10.198, 9.836, 11.143], [1.895, 8.942, 5.972], [6.905, 1.695, 12.953], [9.952, 2.892, 6.936], [6.951, 3.549, 5.438], [3.434, 4.455, 7.346], [9.718, 8.455, 5.821], [8.378, 7.651, 6.356], [4.608, 3.65, 10.368], [1.361, 2.532, 11.115], [3.227, 8.516, 6.827], [9.917, 9.436, 12.671], [7.576, 7.327, 12.383], [1.897, 0.356, 12.646], [3.613, 6.975, 6.5], [8.572, 4.798, 12.274], [6.076, 8.092, 10.163], [6.135, 9.835, 6.429], [8.709, 6.294, 10.2], [0.512, 7.299, 9.265], [6.398, 4.936, 17.603], [0.296, 9.447, 8.027], [5.799, 5.492, 6.804], [6.558, 5.122, 15.844], [1.168, 9.458, 10.514], [1.528, -0.008, 21.773], [5.362, 8.746, 21.294], [9.188, 7.109, 19.506], [0.159, -0.004, 23.246], [9.212, 0.124, 18.907], [9.365, 1.742, 22.873], [1.527, 6.992, 21.772], [9.365, 8.74, 22.876], [6.989, 1.697, 17.881], [6.576, 8.65, 17.733], [3.672, 1.157, 18.465], [3.599, 9.078, 18.238], [5.408, 6.995, 23.252], [5.295, 8.566, 19.174], [8.219, -0.008, 23.302], [5.301, 5.176, 19.197], [2.639, 1.742, 21.489], [10.351, 5.419, 19.141], [9.325, 3.538, 19.485], [4.181, 3.598, 18.757], [0.16, 6.995, 23.246], [8.219, 3.493, 23.3], [4.112, 8.741, 22.877], [6.776, 6.992, 21.778], [7.087, 5.411, 14.183], [0.112, 5.248, 21.289], [10.413, 1.884, 19.026], [7.887, 1.742, 21.49], [8.851, 5.434, 17.77], [5.916, 0.175, 16.089], [3.63, 3.956, 14.486], [1.527, 3.492, 21.772], [2.398, 7.298, 17.869], [8.219, 6.991, 23.303], [5.408, -0.006, 23.251], [7.888, 5.243, 21.489], [0.934, 5.826, 17.492], [5.459, 1.791, 19.17], [7.89, 8.742, 21.49], [5.408, 3.494, 23.252], [4.111, 5.242, 22.878], [2.461, 5.604, 13.879], [9.586, 2.386, 17.239], [4.112, 1.741, 22.879], [7.64, 10.332, 17.094], [6.574, 6.922, 19.602], [0.113, 8.746, 21.29], [5.361, 5.247, 21.295], [1.128, 8.946, 17.714], [0.159, 3.494, 23.244], [2.967, 3.493, 23.3], [5.607, 1.735, 13.998], [8.265, 2.28, 13.689], [8.004, 3.512, 17.862], [4.996, 4.866, 15.583], [6.777, -0.009, 21.779], [4.096, 6.712, 18.859], [1.421, 3.361, 19.237], [9.069, 0.034, 15.768], [2.967, -0.008, 23.301], [1.049, 5.872, 15.377], [0.112, 1.747, 21.287], [2.641, 8.742, 21.486], [6.112, -0.07, 19.662], [9.364, 5.242, 22.874], [6.776, 3.493, 21.778], [5.361, 1.748, 21.294], [2.733, 2.92, 17.543], [1.282, 0.072, 19.671], [2.966, 6.992, 23.299], [10.188, 8.85, 19.138], [2.64, 5.242, 21.488], [7.893, 7.105, 17.93], [1.26, 7.041, 19.683], [10.516, 1.273, 15.83], [8.967, 8.475, 17.466], [8.55, 4.081, 14.013], [1.373, 1.34, 17.329], [9.743, 9.106, 14.513], [3.631, -0.024, 14.71], [2.294, -0.102, 18.166], [7.886, 8.752, 14.589], [3.581, 6.997, 13.174], [7.191, 9.106, 11.376], [10.385, 7.486, 14.891], [2.593, 7.079, 16.002], [7.631, 3.843, 15.843], [6.494, 2.99, 11.991], [5.128, 7.574, 13.923], [6.901, 7.328, 14.225], [6.598, 3.498, 19.693], [10.14, 4.488, 14.688], [2.179, 4.054, 16.011], [4.649, 4.76, 12.86]]}, "run_times": ["melt and quench of 2 cells with the learned potential PET-MAD, 64 runs (166 atoms): 2,293 to 5,733 s each on 4 vCPUs (AMD EPYC, Intel Xeon).", "r²SCAN relaxation, 127 runs (166 atoms): 90 to 1,188 s each on 16 vCPUs (AMD EPYC, Intel Xeon).", "HSE06 single point, 4 runs (166 atoms): 429 to 590 s each on 16 vCPUs (AMD EPYC)."]}